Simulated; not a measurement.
{"formula": "HfZrRh2Sb2", "space_group": "R3m", "property": "lattice thermal conductivity", "of": {"temperature_K": 600}, "method": {"name": "the phonons' Boltzmann equation with three-phonon, four-phonon and isotope scattering, and wave-like tunnelling between branches, on forces from r²SCAN", "program": "The DFT code, phono3py 4.13 and FourPhonon 1.3, with our own scripts for the force constants", "known_error": "In our test of r²SCAN near 300 K on 44 crystals that are bonded in three dimensions, it lay typically 13% above single crystals' measured values and 50% above polycrystals', and one in ten was off by a factor of 2."}, "notes": ["Hf and Zr are ordered here on sites with like surroundings, over which a real sample may mix them at random. The conductivity is the ordered model's. Scattering by disorder is left out, so the disordered alloy's may be several times lower, above all where it mixes unlike masses.", "The conductivity is a mean over directions, for the perfect lattice as it is at 0 K, whether or not that survives to this temperature.", "The force constants were fitted to the forces in 186 randomly displaced supercells, with Born charges found by perturbation theory with r²SCAN.", "The strongest bonds set the cubic forces' share, which says little of a loosely held atom.", "The carriers' medians are weighted by the heat that each mode carries, and that of the free path needn't be the product of the other two. These medians follow whichever modes still carry the heat, so more scattering can raise them.", "Branches are counted from the lowest at each wavevector.", "The phonons' mesh has 2,025 wavevectors, and a listed mode's share of the heat is that of all its equivalent wavevectors together. The modes nearest Γ also stand for the longer waves that the mesh misses, so their shares, and those of the lowest frequencies, depend on the mesh.", "Tunnelling between branches is in the conductivity, and is left out of the shares of the heat and of the medians.", "The grains' walls are taken to scatter every phonon. The values by axis within one grain include tunnelling.", "An element's sites are numbered in the order in which the structure lists them.", "Wavevectors q are in the reciprocal axes of the conventional cell.", "The values leave out spin–orbit coupling.", "The remaining notes are on the crystal's structure and ground state.", "The gap in r²SCAN is typically 20 to 30% too narrow, by our tests."], "values": {"conductivity_W_per_m_K": 6.7, "conductivity_by_axis_W_per_m_K": {"a": 6.9, "b": 6.9, "c": 6.4}, "isotopically_pure_conductivity_W_per_m_K": 6.8, "conductivity_in_100_nm_grains_W_per_m_K": 4.8, "conductivity_by_axis_within_one_100_nm_grain_W_per_m_K": {"a": 4.9, "b": 4.9, "c": 4.4}, "frequency_below_which_heat_is_carried_in_100_nm_grains_cm-1": {"50%": 86, "90%": 146}, "percent_of_heat_by_the_lowest_three_branches_in_100_nm_grains": 61, "lattice_thermal_diffusivity_mm2_per_s": 3.4, "isochoric_heat_capacity_MJ_per_m3_K": 1.98, "heat_carriers": {"median_free_path_nm": 25, "median_speed_km_per_s": 2.5, "median_lifetime_ps": 8.7, "percent_of_heat_capacity_that_carries_half_the_heat": 2.6}, "frequency_below_which_heat_is_carried_cm-1": {"50%": 73, "90%": 138}, "percent_of_heat_by_frequency_cm-1": {"0 to 20": 5, "20 to 40": 21, "40 to 60": 16, "60 to 80": 16, "80 to 100": 15, "100 to 120": 10, "120 to 140": 9, "140 to 160": 6, "over 160": 3}, "percent_of_heat_by_branch": {"1": 23, "2": 22, "3": 24, "4": 6, "5": 9, "6": 6, "7 to 18": 10}, "modes_that_carry_the_most_heat": [{"branch": 3, "at": "q = (1/15, 0, 0)", "equivalent_wavevectors": 6, "frequency_cm-1": 29, "speed_km_per_s": 5.0, "lifetime_ps": 49, "percent_of_heat": 3.4}, {"branch": 2, "at": "q = (1/15, 0, 0)", "equivalent_wavevectors": 6, "frequency_cm-1": 15, "speed_km_per_s": 2.7, "lifetime_ps": 100, "percent_of_heat": 2.1}, {"branch": 3, "at": "q = (0, 1/15, 1/3)", "equivalent_wavevectors": 6, "frequency_cm-1": 39, "speed_km_per_s": 4.9, "lifetime_ps": 33, "percent_of_heat": 1.9}, {"branch": 3, "at": "q = (1/15, 0, 1/3)", "equivalent_wavevectors": 6, "frequency_cm-1": 38, "speed_km_per_s": 4.9, "lifetime_ps": 34, "percent_of_heat": 1.9}, {"branch": 3, "at": "q = (0, 0, 1/3)", "equivalent_wavevectors": 2, "frequency_cm-1": 26, "speed_km_per_s": 5.0, "lifetime_ps": 80, "percent_of_heat": 1.8}, {"branch": 1, "at": "q = (1/15, 0, 0)", "equivalent_wavevectors": 6, "frequency_cm-1": 15, "speed_km_per_s": 2.6, "lifetime_ps": 78, "percent_of_heat": 1.5}, {"branch": 3, "at": "q = (1/15, 1/15, 1/3)", "equivalent_wavevectors": 12, "frequency_cm-1": 55, "speed_km_per_s": 4.7, "lifetime_ps": 17, "percent_of_heat": 1.5}, {"branch": 2, "at": "q = (1/15, 0, 1/3)", "equivalent_wavevectors": 6, "frequency_cm-1": 21, "speed_km_per_s": 2.7, "lifetime_ps": 70, "percent_of_heat": 1.2}], "heat_capacity_weighted_anharmonic_linewidth_percent_of_frequency": 0.84, "cubic_forces_at_classical_thermal_displacements_percent_of_harmonic": 18, "four_phonon_percent_of_heat_carrying_phonons_scattering": 7, "tunnelling_percent_of_conductivity": 1}, "structure": {"cell": {"a": 4.441, "c": 21.761}, "sites": [["Hf", "3a", 0, 0, 0], ["Zr", "3a", 0, 0, 0.4999], ["Rh", "3a", 0, 0, 0.1245], ["Rh", "3a", 0, 0, 0.6254], ["Sb", "3a", 0, 0, 0.2504], ["Sb", "3a", 0, 0, 0.7496]], "relaxed_in": "r²SCAN", "starting_structure": "a calculated one from the Alexandria database"}, "ground_state": {"method": "r²SCAN", "program": "dft", "energy_above_hull_meV_per_atom": 0, "magnetic_order": "none"}, "notes_on_the_results": {"notes": ["The conductivity would be 9% higher without four-phonon scattering, and 1% lower in the relaxation-time approximation.", "Our own correction for the longest sound waves, which phono3py's mesh samples poorly, gives 8% of the conductivity.", "By the fitted force constants, the lowest optical mode at Γ is 98 cm⁻¹, moving the atoms mostly perpendicular to c, with 41% of its kinetic energy on Rh (25% on Rh1 and 15% on Rh2), 29% on Sb (20% on Sb2), 19% on Hf and 10% on Zr; and the lowest mode of the waves that double the cell, at q = (0, 0, 3/2), is 56 cm⁻¹, moving the atoms mostly perpendicular to c, with 45% of its kinetic energy on Hf, 27% on Rh (25% on Rh2) and 27% on Sb (22% on Sb1). A mode can be low because its atoms are heavy, so these shares needn't show which atom is held most loosely.", "A separate calculation of its harmonic spectrum, by frozen waves, found no imaginary mode at its own wavevectors."]}, "run_times": {"this_property": ["Drawing of randomly displaced supercells: 1 s on 4 vCPUs (AMD EPYC).", "r²SCAN single point, 168 runs: from 15 s (18 atoms, 16 k-points) to 46 s (24 atoms, 24 k-points) on 4 vCPUs (AMD EPYC), summing to 84 min.", "r²SCAN single point, 22 runs (30 atoms): from 12 s (16 k-points) to 20 s (3×3×3 k-mesh) on 16 vCPUs (AMD EPYC), summing to 5.1 min.", "r²SCAN DFPT permittivity and Born charges with their ground state (6 atoms, 108 k-points, further k-points of its own for the field's response): 54 s on 4 vCPUs (AMD EPYC).", "phono3py and FourPhonon, phonon Boltzmann transport with three-phonon scattering and randomly sampled four-phonon processes, after a fit of force constants to given forces (6 atoms, 2,025 three-phonon q-points): 2.3 min on 16 vCPUs (Intel Xeon).", "Together these used 7.6 vCPU-hours."]}}